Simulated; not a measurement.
{"formula": "TlCoAsCl6", "space_group": "P312", "property": "effective masses", "method": {"name": "r²SCAN+U+rVV10 without spin–orbit coupling or phonons, as the bare bands' conductivity masses, averaged over each edge's carriers at 300 K", "program": "The DFT code and BoltzTraP2 26.3.1"}, "notes": ["A carrier's mass is the harmonic mean over directions.", "The distance to the next band is the least at one k-point, among the states within 0.1 eV of the edge.", "A density-of-states mass is that of one band with both spins which would hold as many carriers.", "The moments are held in their order, which a real crystal may have lost at 300 K. Another order, even of nearly the same energy, can halve or double a heavy mass.", "Values are capped at 50 mₑ. A heavier mass is only rough, and the interpolation's noise can make it far too light.", "These masses can depend strongly on the U, and with the same U two codes differed by a quarter in one of our tests. Real carriers in such a crystal may hop as small polarons, which are left out.", "Coordinates of k are in the reciprocal axes of the conventional cell.", "The remaining notes are on the crystal's structure and ground state.", "In our tests on five chlorides and bromides, the gap in r²SCAN with a U was up to 1.5 eV too narrow.", "r²SCAN+U+rVV10 can choose the wrong magnetic order, or give one to a crystal that really has none."], "caution": "Some of these results are doubtful; see the notes after them.", "values": {"electron_mass_mₑ": 16, "electron_masses_by_direction_mₑ": {"in the ab plane": 11, "along c": "over 50"}, "electron_density_of_states_mass_mₑ": 10, "effective_density_of_conduction_states_at_300_K_per_cm3": 8.2e+20, "conduction_bottom_at": "near k = (0.66, −0.33, 0.22)", "distance_to_the_next_conduction_band_of_its_spin_eV": 0.51, "distance_to_the_conduction_bottom_of_the_other_spin_eV": 0.66, "hole_mass_mₑ": 1.7, "hole_masses_by_direction_mₑ": {"in the ab plane": 2.1, "along c": 1.2}, "hole_density_of_states_mass_mₑ": 1.1, "effective_density_of_valence_states_at_300_K_per_cm3": 2.9e+19, "valence_top_at": "Γ", "distance_to_the_next_valence_band_of_its_spin_eV": 0.84, "distance_to_the_valence_top_of_the_other_spin_eV": 0.12}, "structure": {"cell": {"a": 6.386, "c": 7.035}, "sites": [["Tl", "1a", 0, 0, 0], ["Co", "1d", "1/3", "2/3", 0.5], ["As", "1f", "2/3", "1/3", 0.5], ["Cl", "6l", 0.0058, 0.3668, 0.6998]], "relaxed_in": "r²SCAN+U+rVV10 (U = 2.3 eV on Co)", "starting_structure": "a calculated one from the Alexandria database"}, "ground_state": {"method": "r²SCAN+U+rVV10", "program": "dft", "energy_above_hull_meV_per_atom": 75, "magnetic_order": "ferromagnetic", "kind_of_order_is_decided_in_this_method": false}, "notes_on_the_results": {"notes": ["Electrons, whose edge lies at a point near k = (0.66, −0.33, 0.22): 11.0 mₑ in the ab plane and 99 along c, with a harmonic mean of 15.6. Their density-of-states mass, that of one band with both spins which would hold as many carriers as all their valleys do, is 10.3 mₑ. At the edge's own wavevector, the next band of its spin lies 0.67 eV higher. Among the states within 0.1 eV of the edge, that vertical distance falls to about 0.51 eV. The other spin's edge lies about 0.66 eV higher.", "The remaining notes are on the crystal's structure and ground state.", "The magnetic order is undecided, since the lowest states are too close to rank with confidence.", "The gap depends on the order: in r²SCAN+U+rVV10 and on the same k-points, another state, with opposed spins and no net moment, has a gap that is 0.06 eV wider."], "on_the_method": {"known_error": "We have no test on magnets or on bands as narrow as its electrons', whose masses depend strongly on the functional and the U, and whose real carriers often hop as small polarons."}}, "run_times": {"this_property": ["r²SCAN+U+rVV10 single point with band energies, 6 runs (9 atoms, 192 k-points, spin-polarised): from 12 s (bands at 1 k-point) to 71 s (bands at 320 k-points) on 16 vCPUs (Intel Xeon), summing to 3.6 min.", "BoltzTraP2, band interpolation and Boltzmann transport (9 atoms, 3 bands, 168 irreducible k-points): 4 s on 4 vCPUs (Intel Xeon).", "Together these used 58 vCPU-minutes."]}}